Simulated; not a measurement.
{"material": "Cd on CdTe(001)", "family": "semiconductors under one contact", "design": {"semiconductor": "CdTe", "face": "(001)", "contact": "Cd"}, "name": "Cd on CdTe(001)", "semiconductor": "CdTe", "semiconductor_face": "(001)", "contact": "Cd", "contact_structure": "hcp", "contact_space_group": "P6_3/mmc", "spin": "none, so any magnetic order is left out", "terminating_element": null, "segregated_element": null, "method": "Periodic cells of alternating semiconductor and contact, each with two interfaces and its own orientation of the contact, which takes the strain. The learned potential PET-MAD chose each cell's endings and arrangement. Our DFT code then relaxed all but the semiconductor's middle in r²SCAN (PAW, 480 eV). A barrier joins r²SCAN's Fermi level to the bulk's HSE06 band edges through the electrostatic potential in that middle, with spin–orbit coupling in the valence edge. It and the interface energy are means of the cell's two interfaces. The interface energy is against the bulk semiconductor and the strained contact, whose strain energy is the learned potential's, at the chemical potentials given, which are in the middle of any range that is left free, and against the pure element for any added atoms. That with no reservoir has each cell at the potentials that favour it least, of those that the two crystals allow. A relaxation has settled once its forces are under 0.12 eV/Å and the next step promises under 0.03 eV, or once they are under 0.35 eV/Å and two steps have gained under 0.03 eV.", "check_against_measurements": {"summary": "The calculated electron barriers were compared with 84 published values, for cleanly laid metals and a few silicides on 16 semiconductors, and their difference between two semiconductors under one contact was 0.42 eV off (root mean square), or 0.38 eV without two partly finished cases. Diamond, SiC, GaN and ZnO were then set aside, as their barriers had been 0.6 to 1.2 eV off in separate checks of changing the contact, and on the other eleven it was 0.30 eV off, against 0.58 eV for predicting none, with barriers that were 0.16 eV too low on average, and nearly 0.4 eV on ZnS, ZnTe and CdTe. The difference between two contacts on one III–V crystal was worse than predicting none, and so was that between two nitrides or other such compounds on Si or Ge. On Ge, counting a later comparison, six of the seven contacts that were calculated under 0.35 eV measure 0.49 to 0.60. The ordered alloys, InAs, GaSb, AlSb, AlP, BP, BAs, BeTe, CdSe, the polar faces of CdS, compound contacts on any of these but Si and Ge, hole barriers, interface energies and the effect of changing the face are unchecked.", "properties": {"electron barrier": {"bar": "missed, with an error in a change of 0.42 eV, against a bar of 0.40 and 1.50 for predicting no change, once two partly finished cases are counted", "least_change_taken_as_resolved": "0.45 eV"}}, "failed": {"a barrier's change between two contacts on one III–V crystal": "an error in a change of 0.22 eV, against a bar of 0.40 and 0.17 for predicting no change", "a barrier's change between two nitrides or other such compounds on Si or Ge": "an error in a change of 0.36 eV, against a bar of 0.40 and 0.26 for predicting no change"}}, "notes": ["every interface is clean and at 0 K; the search lets the outer 3 to 4 Å of each crystal mix, which for a reactive metal can take up most or all of the contact, as that may be only 11 Å thick", "the search is short and can miss the lowest arrangement, and the barriers have no image lowering or band bending", "the k-mesh is shifted to leave out the zone's centre, so states at a band's very edge aren't sampled; a negative barrier means that the Fermi level lies in the band, and its size is rough", "VASP supplied the band edges' small steps from the k-mesh to the true extrema, and the spin–orbit shift"], "caution": "Some of these results are doubtful; see the notes after them.", "electron_barrier_eV": 0.18, "hole_barrier_eV": 1.06, "hse06_band_gap_eV": 1.24, "interface_energy_J_per_m2": 0.45, "interface_energy_with_no_reservoir_J_per_m2": 0.45, "values_are": "means over the cells", "cells_without_a_result": 0, "barrier_standard_error_eV": 0.1, "barrier_standard_error_is": "from the 0.14 eV by which such a contact's cells usually scatter", "chemical_potentials_against_the_elements_eV": {"Cd": 0.0, "Te": -1.14}, "cells": [{"contact_face": "(10-10)", "contact_strains_percent": [1.6, -1.1], "area_angstrom2": 86.1, "formula": "Cd86Te32", "electron_barrier_eV": 0.16, "hole_barrier_eV": 1.09, "interface_energy_J_per_m2": 0.5, "k_mesh": [4, 2, 1], "largest_force_eV_per_angstrom": 0.042, "relaxation_settled": true, "thickest_mixed_layer_angstrom": 0.0, "contact_atoms": 50, "contact_atoms_over_3.6_angstrom_from_the_semiconductors": 30, "structure_from_the_learned_potential": {"lattice_angstrom": [[4.639, 4.639, 0.0], [-9.278, 9.278, 0.0], [-0.407, -2.618, 41.167]], "species": ["Cd", "Cd", "Cd", "Cd", "Cd", "Cd", "Cd", "Cd", "Cd", "Cd", "Cd", "Cd", "Cd", "Cd", "Cd", "Cd", "Cd", "Cd", "Cd", "Te", "Te", "Te", "Te", "Cd", "Cd", "Cd", "Cd", "Te", "Te", "Te", "Te", "Cd", "Cd", "Cd", "Cd", "Te", "Te", "Te", "Te", "Cd", "Cd", "Cd", "Cd", "Te", "Te", "Te", "Te", "Cd", "Cd", "Cd", "Cd", "Te", "Te", "Te", "Te", "Cd", "Cd", "Cd", "Cd", "Te", "Te", "Te", "Te", "Cd", "Cd", "Cd", "Cd", "Te", "Te", "Te", "Te", "Cd", "Cd", "Cd", "Cd", "Te", "Te", "Te", "Te", "Cd", "Cd", "Cd", "Cd", "Cd", "Cd", "Cd", "Cd", "Cd", "Cd", "Cd", "Cd", "Cd", "Cd", "Cd", "Cd", "Cd", "Cd", "Cd", "Cd", "Cd", "Cd", "Cd", "Cd", "Cd", "Cd", "Cd", "Cd", "Cd", "Cd", "Cd", "Cd", "Cd", "Cd", "Cd", "Cd", "Cd", "Cd", "Cd"], "cartesian_positions_angstrom": [[-5.834, 12.062, -18.036], [-2.974, 11.511, -18.093], [-4.696, 6.237, -18.027], [0.428, 3.421, -17.919], [-2.093, 4.927, -17.877], [-1.18, 7.441, -15.547], [1.676, 6.85, -15.687], [2.335, 3.959, -15.584], [-7.047, 8.976, -15.373], [-1.882, 10.305, -15.646], [-4.255, 8.105, -15.223], [0.018, 1.551, -15.242], [-4.706, 11.269, -15.284], [-3.669, 5.069, -15.294], [-0.57, 4.57, -15.212], [-6.913, 11.5, -13.295], [-2.555, 11.62, -13.166], [-1.824, 2.397, -13.088], [-2.643, 6.896, -13.108], [2.355, 4.615, -11.572], [-6.955, 9.279, -11.477], [-2.319, 9.279, -11.505], [-2.294, 4.65, -11.404], [4.61, 4.629, -9.831], [-4.614, 9.288, -9.811], [0.1, 4.687, -9.818], [-0.026, 9.258, -9.789], [-4.636, 11.604, -8.191], [0.018, 2.331, -8.228], [-4.638, 6.962, -8.202], [0.016, 6.963, -8.16], [-2.314, 11.599, -6.544], [2.318, 2.316, -6.548], [-2.272, 2.323, -6.545], [-2.327, 6.954, -6.542], [-6.959, 9.278, -4.92], [2.32, 4.639, -4.92], [-2.32, 4.639, -4.92], [-2.32, 9.278, -4.92], [0.0, 9.278, -3.28], [-4.639, 9.278, -3.28], [4.639, 4.639, -3.28], [0.0, 4.639, -3.28], [-4.639, 6.959, -1.64], [-4.639, 11.598, -1.64], [0.0, 2.32, -1.64], [0.0, 6.959, -1.64], [-2.32, 2.32, 0.0], [-2.32, 6.959, 0.0], [-2.32, 11.598, 0.0], [2.32, 2.32, 0.0], [-2.32, 4.639, 1.64], [-2.32, 9.278, 1.64], [-6.959, 9.278, 1.64], [2.32, 4.639, 1.64], [4.639, 4.639, 3.28], [0.0, 4.639, 3.28], [0.0, 9.278, 3.28], [-4.639, 9.278, 3.28], [0.0, 2.32, 4.92], [0.0, 6.959, 4.92], [-4.639, 6.959, 4.92], [-4.639, 11.598, 4.92], [-2.322, 11.552, 6.543], [2.324, 2.349, 6.54], [2.32, 6.952, 6.544], [-2.315, 6.966, 6.547], [-6.966, 9.272, 8.142], [-2.326, 9.264, 8.228], [-2.325, 4.639, 8.184], [2.308, 4.648, 8.214], [-4.619, 4.665, 9.833], [-4.692, 9.196, 9.802], [0.032, 0.037, 9.783], [-0.026, 4.632, 9.825], [-4.645, 11.586, 11.396], [0.003, 6.964, 11.496], [-4.637, 6.94, 11.548], [-0.001, 2.324, 11.51], [-2.246, 6.98, 13.255], [2.397, 2.727, 13.085], [-2.395, 11.069, 13.083], [-2.319, 2.371, 13.192], [1.291, 4.452, 15.145], [-4.951, 13.053, 15.267], [-1.706, 4.904, 15.287], [-1.549, 9.265, 15.226], [-4.474, 9.946, 15.194], [-3.936, 6.877, 15.55], [-6.729, 7.818, 15.584], [-0.898, 2.014, 15.666], [0.595, 7.356, 15.499], [-7.304, 10.691, 15.624], [0.141, 5.344, 17.83], [-5.707, 6.585, 18.068], [-4.039, 11.841, 17.96], [3.001, 4.474, 17.892], [-2.754, 6.008, 18.075], [-6.307, 9.55, 18.165], [-3.348, 8.94, 17.862], [0.717, 2.233, 18.159], [-2.198, 3.044, 18.123], [-0.472, 8.339, 18.026], [-6.79, 7.569, 20.656], [-4.622, 5.587, 20.627], [-5.063, 12.904, 20.528], [1.302, 4.247, 20.402], [-1.656, 4.86, 20.518], [-7.455, 10.546, 20.704], [-4.436, 9.919, 20.518], [-1.084, 1.884, 20.678], [0.638, 7.151, 20.63], [-2.273, 7.903, 20.526], [-3.976, 11.798, 23.194], [-5.683, 6.57, 23.308], [2.438, 3.177, 23.021], [-0.173, 4.544, 22.97], [-2.828, 5.843, 23.089]]}, "structure_relaxed_in_r2scan": {"lattice_angstrom": [[4.639, 4.639, 0.0], [-9.278, 9.278, 0.0], [-0.361, -2.666, 40.927]], "species": ["Cd", "Cd", "Cd", "Cd", "Cd", "Cd", "Cd", "Cd", "Cd", "Cd", "Cd", "Cd", "Cd", "Cd", "Cd", "Cd", "Cd", "Cd", "Cd", "Te", "Te", "Te", "Te", "Cd", "Cd", "Cd", "Cd", "Te", "Te", "Te", "Te", "Cd", "Cd", "Cd", "Cd", "Te", "Te", "Te", "Te", "Cd", "Cd", "Cd", "Cd", "Te", "Te", "Te", "Te", "Cd", "Cd", "Cd", "Cd", "Te", "Te", "Te", "Te", "Cd", "Cd", "Cd", "Cd", "Te", "Te", "Te", "Te", "Cd", "Cd", "Cd", "Cd", "Te", "Te", "Te", "Te", "Cd", "Cd", "Cd", "Cd", "Te", "Te", "Te", "Te", "Cd", "Cd", "Cd", "Cd", "Cd", "Cd", "Cd", "Cd", "Cd", "Cd", "Cd", "Cd", "Cd", "Cd", "Cd", "Cd", "Cd", "Cd", "Cd", "Cd", "Cd", "Cd", "Cd", "Cd", "Cd", "Cd", "Cd", "Cd", "Cd", "Cd", "Cd", "Cd", "Cd", "Cd", "Cd", "Cd", "Cd", "Cd", "Cd"], "cartesian_positions_angstrom": [[-5.854, 12.123, -17.979], [-2.999, 11.575, -17.973], [-4.672, 6.348, -17.978], [0.417, 3.451, -17.897], [-2.157, 4.851, -17.871], [-1.146, 7.546, -15.472], [1.654, 6.94, -15.606], [2.336, 4.054, -15.556], [-7.063, 8.92, -15.42], [-1.81, 10.369, -15.624], [-4.211, 8.142, -15.254], [0.047, 1.652, -15.341], [-4.741, 11.196, -15.308], [-3.626, 5.147, -15.354], [-0.576, 4.662, -15.284], [-6.983, 11.422, -13.393], [-2.608, 11.61, -13.177], [-1.703, 2.336, -13.092], [-2.577, 6.827, -13.129], [2.347, 4.558, -11.591], [-6.967, 9.258, -11.475], [-2.324, 9.244, -11.529], [-2.289, 4.588, -11.401], [4.593, 4.611, -9.856], [-4.62, 9.264, -9.842], [0.108, 4.672, -9.842], [-0.036, 9.238, -9.821], [-4.638, 11.581, -8.2], [0.013, 2.313, -8.23], [-4.64, 6.94, -8.208], [0.014, 6.947, -8.167], [-2.319, 11.6, -6.561], [2.314, 2.315, -6.566], [-2.28, 2.325, -6.559], [-2.328, 6.954, -6.557], [-6.959, 9.278, -4.92], [2.32, 4.639, -4.92], [-2.32, 4.639, -4.92], [-2.32, 9.278, -4.92], [0.0, 9.278, -3.28], [-4.639, 9.278, -3.28], [4.639, 4.639, -3.28], [0.0, 4.639, -3.28], [-4.639, 6.959, -1.64], [-4.639, 11.598, -1.64], [0.0, 2.32, -1.64], [0.0, 6.959, -1.64], [-2.32, 2.32, 0.0], [-2.32, 6.959, 0.0], [-2.32, 11.598, 0.0], [2.32, 2.32, 0.0], [-2.32, 4.639, 1.64], [-2.32, 9.278, 1.64], [-6.959, 9.278, 1.64], [2.32, 4.639, 1.64], [4.639, 4.639, 3.28], [0.0, 4.639, 3.28], [0.0, 9.278, 3.28], [-4.639, 9.278, 3.28], [0.0, 2.32, 4.92], [0.0, 6.959, 4.92], [-4.639, 6.959, 4.92], [-4.639, 11.598, 4.92], [-2.323, 11.566, 6.565], [2.324, 2.346, 6.563], [2.318, 6.953, 6.565], [-2.316, 6.97, 6.569], [-6.947, 9.277, 8.168], [-2.314, 9.27, 8.237], [-2.316, 4.639, 8.2], [2.326, 4.649, 8.232], [-4.614, 4.686, 9.871], [-4.673, 9.196, 9.851], [0.047, 0.045, 9.831], [-0.016, 4.634, 9.858], [-4.592, 11.589, 11.427], [0.008, 6.969, 11.514], [-4.584, 6.945, 11.583], [0.041, 2.334, 11.546], [-2.187, 6.924, 13.385], [2.447, 2.694, 13.156], [-2.345, 11.064, 13.158], [-2.314, 2.294, 13.22], [1.27, 4.398, 15.294], [-5.025, 12.977, 15.362], [-1.689, 4.89, 15.44], [-1.636, 9.278, 15.388], [-4.559, 9.963, 15.323], [-3.989, 6.901, 15.594], [-6.792, 7.786, 15.638], [-0.989, 1.943, 15.713], [0.556, 7.368, 15.503], [-7.446, 10.57, 15.568], [0.144, 5.399, 17.859], [-5.746, 6.55, 18.036], [-4.047, 11.845, 17.98], [3.055, 4.61, 17.962], [-2.789, 6.022, 18.092], [-6.316, 9.583, 18.126], [-3.389, 8.924, 17.899], [0.792, 2.366, 18.058], [-2.214, 3.109, 18.069], [-0.521, 8.318, 18.027], [-6.772, 7.616, 20.543], [-4.597, 5.556, 20.527], [-5.068, 12.932, 20.487], [1.325, 4.264, 20.363], [-1.645, 4.84, 20.447], [-7.45, 10.612, 20.599], [-4.438, 9.946, 20.452], [-1.047, 1.913, 20.515], [0.653, 7.126, 20.494], [-2.28, 7.854, 20.488], [-3.92, 11.791, 22.976], [-5.635, 6.612, 23.122], [2.465, 3.17, 22.917], [-0.194, 4.417, 22.851], [-2.764, 5.882, 22.97]]}}, {"contact_face": "(0001)", "contact_strains_percent": [-1.1, -4.8], "area_angstrom2": 107.6, "formula": "Cd118Te40", "electron_barrier_eV": 0.2, "hole_barrier_eV": 1.04, "interface_energy_J_per_m2": 0.4, "rough_electron_barriers_at_the_semiconductors_upper_and_lower_faces_from_the_field_in_its_middle_eV": [0.11, 0.3], "k_mesh": [4, 4, 1], "largest_force_eV_per_angstrom": 0.047, "relaxation_settled": true, "thickest_mixed_layer_angstrom": 0.0, "contact_atoms": 75, "contact_atoms_over_3.6_angstrom_from_the_semiconductors": 48, "structure_from_the_learned_potential": {"lattice_angstrom": [[4.639, 9.278, 0.0], [-9.278, 4.639, 0.0], [0.365, -0.226, 43.028]], "species": ["Cd", "Cd", "Cd", "Cd", "Cd", "Cd", "Cd", "Cd", "Cd", "Cd", "Cd", "Cd", "Cd", "Cd", "Cd", "Cd", "Cd", "Cd", "Cd", "Cd", "Cd", "Cd", "Cd", "Cd", "Cd", "Cd", "Cd", "Cd", "Cd", "Cd", "Cd", "Cd", "Cd", "Te", "Te", "Te", "Te", "Te", "Cd", "Cd", "Cd", "Cd", "Cd", "Te", "Te", "Te", "Te", "Te", "Cd", "Cd", "Cd", "Cd", "Cd", "Te", "Te", "Te", "Te", "Te", "Cd", "Cd", "Cd", "Cd", "Cd", "Te", "Te", "Te", "Te", "Te", "Cd", "Cd", "Cd", "Cd", "Cd", "Te", "Te", "Te", "Te", "Te", "Cd", "Cd", "Cd", "Cd", "Cd", "Te", "Te", "Te", "Te", "Te", "Cd", "Cd", "Cd", "Cd", "Cd", "Te", "Te", "Te", "Te", "Te", "Cd", "Cd", "Cd", "Cd", "Cd", "Te", "Te", "Te", "Te", "Te", "Cd", "Cd", "Cd", "Cd", "Cd", "Cd", "Cd", "Cd", "Cd", "Cd", "Cd", "Cd", "Cd", "Cd", "Cd", "Cd", "Cd", "Cd", "Cd", "Cd", "Cd", "Cd", "Cd", "Cd", "Cd", "Cd", "Cd", "Cd", "Cd", "Cd", "Cd", "Cd", "Cd", "Cd", "Cd", "Cd", "Cd", "Cd", "Cd", "Cd", "Cd", "Cd", "Cd", "Cd", "Cd", "Cd", "Cd", "Cd", "Cd", "Cd"], "cartesian_positions_angstrom": [[-3.34, 4.007, -18.457], [-4.3, 11.415, -18.163], [0.611, 10.446, -18.445], [2.792, 8.622, -18.38], [2.223, 5.801, -18.714], [-1.519, 12.329, -18.045], [-8.286, 4.935, -18.571], [-2.154, 9.476, -17.85], [-1.182, 2.112, -18.066], [-4.933, 8.612, -17.95], [-0.624, 4.926, -17.858], [1.592, 3.06, -18.154], [-2.672, 6.803, -18.732], [-5.511, 5.845, -17.955], [0.061, 7.669, -17.885], [3.169, 7.008, -15.716], [-2.983, 2.482, -15.689], [-1.083, 10.749, -15.291], [-3.249, 12.728, -15.45], [-0.096, 3.338, -15.217], [-4.472, 7.104, -15.284], [0.287, 6.144, -15.251], [-3.91, 9.885, -15.035], [-5.101, 4.345, -15.219], [3.848, 9.836, -15.214], [1.042, 8.93, -15.046], [-6.675, 8.935, -14.615], [-2.393, 5.198, -14.494], [-7.292, 6.119, -14.294], [-1.735, 8.004, -14.224], [1.904, 6.987, -12.868], [-1.854, 2.251, -12.907], [-2.486, 11.581, -12.734], [-6.964, 9.168, -11.551], [-2.303, 4.687, -11.544], [-7.01, 4.825, -11.567], [-2.287, 9.099, -11.476], [2.334, 9.27, -11.285], [-4.648, 4.66, -9.93], [-4.678, 9.246, -9.877], [0.013, 4.648, -9.872], [-0.076, 9.31, -9.71], [-9.172, 4.635, -9.717], [-4.636, 6.94, -8.223], [-4.65, 2.395, -8.2], [-4.608, 11.546, -8.199], [0.011, 6.935, -8.18], [0.011, 2.357, -8.177], [2.341, 6.956, -6.552], [-2.318, 2.323, -6.551], [-2.325, 6.954, -6.557], [-2.307, 11.597, -6.533], [-6.932, 6.96, -6.55], [2.32, 9.278, -4.92], [-2.32, 4.639, -4.92], [-2.32, 9.278, -4.92], [-6.959, 4.639, -4.92], [-6.959, 9.278, -4.92], [-4.639, 9.278, -3.28], [0.0, 0.0, -3.28], [0.0, 4.639, -3.28], [0.0, 9.278, -3.28], [-4.639, 4.639, -3.28], [-4.639, 11.598, -1.64], [0.0, 2.32, -1.64], [0.0, 6.959, -1.64], [0.0, 11.598, -1.64], [-4.639, 6.959, -1.64], [-2.32, 6.959, 0.0], [-2.32, 11.598, 0.0], [-6.959, 6.959, 0.0], [2.32, 6.959, 0.0], [-2.32, 2.32, 0.0], [-2.32, 9.278, 1.64], [-6.959, 4.639, 1.64], [-6.959, 9.278, 1.64], [2.32, 9.278, 1.64], [-2.32, 4.639, 1.64], [0.0, 4.639, 3.28], [0.0, 9.278, 3.28], [-4.639, 4.639, 3.28], [-4.639, 9.278, 3.28], [0.0, 0.0, 3.28], [0.0, 6.959, 4.92], [0.0, 11.598, 4.92], [-4.639, 6.959, 4.92], [-4.639, 11.598, 4.92], [0.0, 2.32, 4.92], [-6.958, 6.966, 6.533], [2.324, 6.943, 6.537], [-2.319, 2.339, 6.541], [-2.316, 6.951, 6.545], [-2.319, 11.58, 6.553], [2.358, 9.278, 8.164], [-6.959, 4.649, 8.18], [2.284, 4.631, 8.199], [-2.343, 4.641, 8.215], [-2.322, 9.261, 8.207], [-4.674, 9.21, 9.798], [-4.672, 4.668, 9.832], [0.053, 9.228, 9.765], [0.019, 0.048, 9.811], [-0.027, 4.624, 9.838], [-4.642, 2.288, 11.435], [-4.574, 11.585, 11.405], [-0.022, 2.329, 11.544], [-4.641, 6.953, 11.552], [-0.008, 6.961, 11.504], [-2.275, 10.751, 12.923], [-2.397, 2.715, 13.136], [-6.967, 7.085, 13.215], [2.425, 6.909, 13.025], [-2.295, 7.481, 13.179], [-3.341, 9.377, 15.154], [-1.786, 4.86, 15.014], [-0.186, 0.153, 15.298], [1.624, 8.544, 15.329], [-0.517, 10.359, 15.495], [-4.548, 3.874, 15.351], [-6.065, 8.516, 15.698], [0.996, 5.708, 15.413], [-6.711, 5.687, 15.823], [0.354, 2.951, 15.627], [-5.433, 11.29, 15.687], [-3.934, 6.621, 15.994], [-2.68, 12.16, 16.015], [-1.108, 7.531, 15.981], [-2.363, 1.986, 16.036], [-5.097, 5.541, 18.96], [-1.104, 12.037, 19.214], [-1.821, 9.39, 18.168], [-2.326, 6.486, 18.614], [-7.288, 7.4, 18.393], [-7.906, 4.609, 18.508], [-3.934, 11.144, 18.981], [-4.475, 8.366, 19.048], [-0.129, 4.613, 19.085], [-0.794, 1.837, 18.904], [3.188, 8.372, 18.271], [-6.689, 10.181, 18.326], [-2.976, 3.72, 18.302], [0.99, 10.188, 18.748], [0.442, 7.414, 18.773], [-4.36, 6.882, 22.016], [-4.938, 4.1, 22.138], [-0.935, 10.549, 22.104], [-1.574, 7.885, 21.266], [-6.559, 8.727, 21.374], [-7.115, 5.936, 21.385], [-3.093, 12.403, 21.739], [-3.755, 9.636, 22.231], [0.557, 5.98, 22.143], [0.005, 3.158, 22.186], [-0.621, 0.372, 21.82], [-5.904, 11.502, 21.319], [-2.158, 5.032, 21.42], [-2.78, 2.258, 21.443], [1.236, 8.718, 21.759]]}, "structure_relaxed_in_r2scan": {"lattice_angstrom": [[4.639, 9.278, 0.0], [-9.278, 4.639, 0.0], [0.329, -0.303, 43.193]], "species": ["Cd", "Cd", "Cd", "Cd", "Cd", "Cd", "Cd", "Cd", "Cd", "Cd", "Cd", "Cd", "Cd", "Cd", "Cd", "Cd", "Cd", "Cd", "Cd", "Cd", "Cd", "Cd", "Cd", "Cd", "Cd", "Cd", "Cd", "Cd", "Cd", "Cd", "Cd", "Cd", "Cd", "Te", "Te", "Te", "Te", "Te", "Cd", "Cd", "Cd", "Cd", "Cd", "Te", "Te", "Te", "Te", "Te", "Cd", "Cd", "Cd", "Cd", "Cd", "Te", "Te", "Te", "Te", "Te", "Cd", "Cd", "Cd", "Cd", "Cd", "Te", "Te", "Te", "Te", "Te", "Cd", "Cd", "Cd", "Cd", "Cd", "Te", "Te", "Te", "Te", "Te", "Cd", "Cd", "Cd", "Cd", "Cd", "Te", "Te", "Te", "Te", "Te", "Cd", "Cd", "Cd", "Cd", "Cd", "Te", "Te", "Te", "Te", "Te", "Cd", "Cd", "Cd", "Cd", "Cd", "Te", "Te", "Te", "Te", "Te", "Cd", "Cd", "Cd", "Cd", "Cd", "Cd", "Cd", "Cd", "Cd", "Cd", "Cd", "Cd", "Cd", "Cd", "Cd", "Cd", "Cd", "Cd", "Cd", "Cd", "Cd", "Cd", "Cd", "Cd", "Cd", "Cd", "Cd", "Cd", "Cd", "Cd", "Cd", "Cd", "Cd", "Cd", "Cd", "Cd", "Cd", "Cd", "Cd", "Cd", "Cd", "Cd", "Cd", "Cd", "Cd", "Cd", "Cd", "Cd", "Cd", "Cd"], "cartesian_positions_angstrom": [[-3.319, 3.968, -18.485], [-4.284, 11.399, -18.131], [0.638, 10.439, -18.57], [2.809, 8.597, -18.379], [2.236, 5.777, -18.593], [-1.508, 12.312, -18.105], [-8.271, 4.895, -18.664], [-2.119, 9.475, -17.862], [-1.168, 2.089, -18.026], [-4.889, 8.572, -18.107], [-0.584, 4.9, -17.975], [1.61, 3.012, -18.134], [-2.653, 6.766, -18.69], [-5.487, 5.818, -18.083], [0.081, 7.66, -17.944], [3.165, 7.047, -15.623], [-2.991, 2.506, -15.592], [-1.101, 10.794, -15.258], [-3.292, 12.72, -15.322], [-0.108, 3.372, -15.237], [-4.541, 7.116, -15.262], [0.258, 6.163, -15.269], [-3.945, 9.871, -15.158], [-5.129, 4.37, -15.362], [3.836, 9.876, -15.249], [1.006, 8.937, -15.118], [-6.704, 8.958, -14.508], [-2.427, 5.218, -14.475], [-7.291, 6.129, -14.402], [-1.801, 8.037, -14.368], [1.919, 6.963, -12.877], [-1.73, 2.267, -12.885], [-2.504, 11.551, -12.708], [-6.966, 9.176, -11.468], [-2.316, 4.676, -11.512], [-7.014, 4.823, -11.569], [-2.288, 9.058, -11.492], [2.333, 9.265, -11.299], [-4.676, 4.64, -9.93], [-4.639, 9.254, -9.865], [-0.013, 4.66, -9.851], [-0.077, 9.314, -9.743], [-9.173, 4.622, -9.742], [-4.642, 6.932, -8.216], [-4.654, 2.379, -8.19], [-4.611, 11.552, -8.184], [0.001, 6.952, -8.169], [0.0, 2.344, -8.178], [2.332, 6.957, -6.56], [-2.323, 2.321, -6.559], [-2.337, 6.955, -6.564], [-2.312, 11.597, -6.539], [-6.946, 6.961, -6.563], [2.32, 9.278, -4.92], [-2.32, 4.639, -4.92], [-2.32, 9.278, -4.92], [-6.959, 4.639, -4.92], [-6.959, 9.278, -4.92], [-4.639, 9.278, -3.28], [0.0, 0.0, -3.28], [0.0, 4.639, -3.28], [0.0, 9.278, -3.28], [-4.639, 4.639, -3.28], [-4.639, 11.598, -1.64], [0.0, 2.32, -1.64], [0.0, 6.959, -1.64], [0.0, 11.598, -1.64], [-4.639, 6.959, -1.64], [-2.32, 6.959, 0.0], [-2.32, 11.598, 0.0], [-6.959, 6.959, 0.0], [2.32, 6.959, 0.0], [-2.32, 2.32, 0.0], [-2.32, 9.278, 1.64], [-6.959, 4.639, 1.64], [-6.959, 9.278, 1.64], [2.32, 9.278, 1.64], [-2.32, 4.639, 1.64], [0.0, 4.639, 3.28], [0.0, 9.278, 3.28], [-4.639, 4.639, 3.28], [-4.639, 9.278, 3.28], [0.0, 0.0, 3.28], [0.0, 6.959, 4.92], [0.0, 11.598, 4.92], [-4.639, 6.959, 4.92], [-4.639, 11.598, 4.92], [0.0, 2.32, 4.92], [-6.959, 6.97, 6.54], [2.322, 6.947, 6.542], [-2.321, 2.347, 6.548], [-2.318, 6.958, 6.554], [-2.32, 11.577, 6.557], [2.342, 9.281, 8.15], [-6.968, 4.649, 8.164], [2.273, 4.637, 8.186], [-2.361, 4.647, 8.209], [-2.33, 9.264, 8.201], [-4.688, 9.231, 9.8], [-4.698, 4.668, 9.84], [0.045, 9.24, 9.771], [0.004, 0.028, 9.796], [-0.042, 4.643, 9.832], [-4.664, 2.29, 11.422], [-4.573, 11.589, 11.383], [-0.05, 2.327, 11.486], [-4.675, 6.964, 11.528], [-0.043, 6.972, 11.482], [-2.275, 10.632, 12.914], [-2.412, 2.851, 13.075], [-7.013, 7.14, 13.187], [2.405, 6.937, 13.006], [-2.347, 7.546, 13.181], [-3.312, 9.411, 15.235], [-1.76, 4.941, 14.927], [-0.195, 0.207, 15.362], [1.638, 8.602, 15.31], [-0.498, 10.407, 15.707], [-4.516, 3.916, 15.31], [-6.051, 8.545, 15.691], [1.02, 5.756, 15.35], [-6.693, 5.725, 15.764], [0.356, 3.018, 15.552], [-5.45, 11.331, 15.677], [-3.897, 6.657, 16.002], [-2.687, 12.229, 15.779], [-1.069, 7.558, 16.036], [-2.346, 2.052, 15.981], [-5.105, 5.524, 18.963], [-1.102, 12.01, 19.052], [-1.804, 9.301, 18.31], [-2.343, 6.476, 18.709], [-7.297, 7.376, 18.373], [-7.888, 4.583, 18.443], [-3.944, 11.12, 18.9], [-4.53, 8.34, 19.138], [-0.15, 4.575, 19.028], [-0.768, 1.788, 18.978], [3.178, 8.343, 18.24], [-6.724, 10.179, 18.304], [-2.97, 3.701, 18.282], [1.037, 10.164, 18.768], [0.443, 7.385, 19.02], [-4.328, 6.85, 22.132], [-4.894, 4.053, 22.09], [-0.902, 10.528, 22.184], [-1.566, 7.833, 21.452], [-6.547, 8.706, 21.48], [-7.099, 5.915, 21.482], [-3.033, 12.367, 21.613], [-3.743, 9.645, 22.33], [0.627, 5.956, 22.302], [0.021, 3.117, 22.299], [-0.586, 0.321, 22.028], [-5.861, 11.469, 21.335], [-2.107, 4.998, 21.524], [-2.729, 2.211, 21.401], [1.275, 8.692, 21.785]]}}], "notes_on_the_results": {"notes": ["at electron barriers under 0.12 eV the Fermi level is inside r²SCAN's own conduction band, whose electrons may hold the barrier up", "in cell 1 the thin contact has sheared, changed its structure or lost its order, as most atoms in its middle have left its crystal's sites, and the interface energy includes what that gained", "the calculated gap is 0.2 to 0.4 eV narrower than the measured one"]}, "run_times": ["structure search with the learned potential PET-MAD, 2 runs (118 to 158 atoms): 506 to 768 s each on 16 vCPUs (AMD EPYC).", "r²SCAN relaxation in our DFT code (118 atoms): 397 s on 16 vCPUs (Intel Xeon).", "r²SCAN single point in our DFT code (118 atoms): 917 s on 16 vCPUs (AMD EPYC).", "r²SCAN relaxation in our DFT code (158 atoms): 270 s on 60 vCPUs (AMD EPYC).", "r²SCAN single point in our DFT code (158 atoms): 358 s on 60 vCPUs (Intel Xeon)."]}